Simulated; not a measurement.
{"step": "CH2OH* → HCHO* + H*", "face": "Ni₂Al₃(10-11)", "about": "Part of a network of reactions for the thermal atomic layer deposition of Ni2Al3 on itself. The slab was cut from the crystal at rev-vdW-DF2's lattice (a = 4.023, c = 4.895 Å), and is 8.5 Å thick, with its lowest 56% of atoms held and Al outermost. In rev-vdW-DF2 it had the lowest surface energy of 27 endings of 9 low-index faces that aren't polar, each in its smallest cell, at chemical potentials midway between those of the film's equilibria with its two neighbouring solids. In rev-vdW-DF2's tests of this slab with Cl, CO and an adatom, a finer k-mesh than the energies' moved an energy of adsorption by up to 0.01 eV (0.9%), a wider cell (where the site was the same) by 0.01 eV (0.9%), and more held layers by 0.04 eV (2.9%), where the percentages are of those energies' mean size.", "method": "Plane-wave PAW DFT in our DFT code. rev-vdW-DF2 made the structures and vibrations, from starts that learned potentials proposed, and r²SCAN+rVV10, optB88-vdW and RPBE are single points on those structures. optB88-vdW is close kin to rev-vdW-DF2, so their agreement shows little, and RPBE has no dispersion, so it binds large fragments too weakly. A star marks what is adsorbed. Each fragment is alone in its cell on a clean face, where a film that grows is crowded and rough. Energies are electronic, with no zero-point energy unless they say so. The slab is Al60Ni30, with its lowest 50 atoms held, in a cell of 1.21 nm² by 25 Å, with a dipole correction. Its k-mesh is 2×2 shifted for structures and 3×3 for energies, which are extrapolated from a Gaussian smearing of 0.2 eV. Each energy had a search for lower electronic states. rev-vdW-DF2's also tested for a magnet, and the other methods have spin only where it found one. Wavenumbers are with the slab held still, so by the reduced mass the stretch of a bond to one of its atoms is too low, by up to about half where that atom is much the lighter. Reactants and products are each at their lowest found, and apart, from runs that aren't among those timed here. Atoms count as bonded within 1.22 times the sum of their covalent radii plus 0.1 Å, and hollows of different stacking aren't told apart.", "search": "The learned potential PET-MAD began 18 scans and 40 guesses with the bonds half made, and refined the lowest, which it also tried at 24 other places. Another learned potential climbed from 32 copies of the lowest tops. DFT tried 3 of the lowest paths, and a lower one may exist. Moves between sites and conformers are taken to be faster than the step. One calculator jumped between all these structures, which is the likely cause of any warning on its trajectory's energy.", "known_errors": ["Against 15 barriers of small molecules on Ru, Rh, Ir and NiAl, derived from measurements (three are those of functionals that match molecular beams, one of them RPBE), the mean absolute error was 0.41 eV (46% of the mean size) in rev-vdW-DF2, 0.50 (55%) in r²SCAN+rVV10, 0.35 (39%) in optB88-vdW and 0.16 (18%) in RPBE. On average rev-vdW-DF2 put the 7 from the gas 0.56 eV (77%) too low, the 5 splittings on the surface 0.29 eV (31%) too low and the 3 recombinations 0.28 eV (22%) too high. In rev-vdW-DF2, 29 differences between them of over 0.2 eV (0.87 on average) were 58% off, and 86% had the right sign. So rev-vdW-DF2 missed our pass mark (0.2 eV and 25%, with differences under 50% off and 85% right in sign). RPBE met it. Trends between faces are barely tested. No measured case had a halogen, a precursor or a large ligand, or was on Mo or a silicide.", "A random 162 steps were searched again on PET-MAD alone, about three times as hard and from another seed. In rev-vdW-DF2 its top was over 0.1 eV lower (about 14% of a typical barrier) in 24, and that much higher in 11. Only 10 of the lower ones were converged saddles that lead to the products, and those were at most 0.5 eV lower.", "As a test of the program alone, VASP made r²SCAN+rVV10 single points on the same structures for 1099 steps of smaller fragments without spin. Its barriers differed from our DFT code's by a mean 0.004 eV (0.6% of their mean size), and by at most 0.03."], "outcome": "The top is a saddle that was converged on DFT's forces, with a negative curvature along its mode. DFT relaxations from its two sides gave the structures before and after it. Those could stop at 0.05 eV/Å, so either may be a shelf and no true minimum.", "top_above_the_reactants_eV": {"rev-vdW-DF2": 0.57, "r²SCAN+rVV10": 0.74, "optB88-vdW": 0.55, "RPBE": 0.63, "range": "0.19 eV, 31% of their mean size (0.19 eV without RPBE)"}, "reaction_energy_eV": {"rev-vdW-DF2": -0.86, "r²SCAN+rVV10": -0.81, "optB88-vdW": -0.97, "RPBE": -0.8, "range": "0.17 eV, 20% of their mean size (0.16 eV without RPBE)", "signs": "agree"}, "rates": {"about": "By transition-state theory, at kT/h over the highest in free energy of the top and the two sides, with no tunnelling, diffusion or count of equivalent paths. Where two fragments meet, a constant is per site, and is to be multiplied by both coverages. The adsorbate's atoms vibrate harmonically on a rigid slab, with imaginary modes and those under 50 cm⁻¹ raised to that, which understates the entropy of what is loosely bound.", "°C": [200, 300, 400], "forward": {"rev-vdW-DF2_zero_point_change_to_the_top_eV": -0.19, "rev-vdW-DF2_prefactor_over_the_top_at_300_°C_per_s": "4.0e+12", "log10_rate_constant_per_s": {"rev-vdW-DF2": [8.6, 9.3, 9.8], "r²SCAN+rVV10": [6.7, 7.8, 8.6], "optB88-vdW": [8.8, 9.5, 10.0], "RPBE": [7.9, 8.7, 9.4], "range": [2.1, 1.7, 1.4], "range_without_RPBE": [2.1, 1.7, 1.4]}}, "backward": {"rev-vdW-DF2_zero_point_change_to_the_top_eV": -0.05, "rev-vdW-DF2_prefactor_over_the_top_at_300_°C_per_s": "9.1e+12", "log10_rate_constant_per_s": {"rev-vdW-DF2": [-1.8, 0.8, 2.7], "r²SCAN+rVV10": [-3.1, -0.2, 1.8], "optB88-vdW": [-2.7, 0.1, 2.0], "RPBE": [-1.8, 0.8, 2.6], "range": [1.3, 1.0, 0.9], "range_without_RPBE": [1.3, 1.0, 0.9]}}}, "in_rev-vdW-DF2": {"apart": {"CH2OH*": "C to 1 Al; O to 1 Al", "HCHO*": "C to 1 Al; O to 2 Al", "H*": "H to 1 Al"}, "along_the_path": {"before": {"eV_against_the_top_on_the_structures_mesh": -0.6, "parting_O4–H5_Å": 0.97, "bonded": "C to 1 Al; O to 1 Al"}, "top": {"eV_against_the_top_on_the_structures_mesh": 0.0, "parting_O4–H5_Å": 1.36, "bonded": "C to 1 Al; O to 1 Al; H to 1 Al"}, "after": {"eV_against_the_top_on_the_structures_mesh": -1.06, "parting_O4–H5_Å": 3.07, "bonded": "C to 1 Al; O to 1 Al; H to 1 Al"}}, "at_the_top": {"bonds_to_the_slab_Å": {"C1–Al(s)": [2.05], "O4–Al(s)": [1.85], "H5–Al(s)": [1.88]}, "own_bonds_Å": {"C1–H2": 1.1, "C1–H3": 1.1, "C1–O4": 1.47}, "bader_charge_e": -1.53, "bader_charges_e": {"C1": -0.21, "H2": 0.01, "H3": 0.01, "O4": -1.17, "H5": -0.16}, "work_function_eV": {"clean": 3.87, "with_it": 4.1}, "largest_move_of_a_slab_atom_Å": 0.3, "wavenumbers_cm-1": "1387i 139 214 246 422 488 570 778 870 1027 1146 1178 1383 2912 2961", "structure_Å": "C1 0.00 0.00 2.05; H2 0.68 0.57 2.71; H3 -0.95 -0.14 2.60; O4 0.59 -1.33 1.87; H5 1.92 -1.16 1.65; Al(s) -0.28 0.83 0.20; Al(s) 0.30 -2.02 0.17; Al(s) 3.14 -1.18 0.21"}}, "run_times": ["a search for a fragment's poses with the learned potential PET-MAD (95 atoms): 250 s on 16 vCPUs (AMD EPYC).", "a search for a step's saddles with the learned potential PET-MAD (95 atoms): 2,435 s on 16 vCPUs (Intel Xeon).", "rev-vdW-DF2 search for a saddle and its ends in our DFT code, with the learned potential PET-MAD choosing the steps (95 atoms): 743 s on 16 vCPUs (AMD EPYC).", "rev-vdW-DF2 relaxation of a slab in our DFT code (90 atoms): 31 s on 16 vCPUs (AMD EPYC).", "rev-vdW-DF2 single point on a slab in our DFT code, with a search for lower electronic states, 3 runs (90 to 95 atoms): 43 to 650 s each on 16 vCPUs (Intel Xeon).", "r²SCAN+rVV10 single point on a slab in our DFT code, with a search for lower electronic states, 2 runs (90 to 95 atoms): 135 to 150 s each on 16 vCPUs (AMD EPYC).", "optB88-vdW single point on a slab in our DFT code, with a search for lower electronic states, 2 runs (90 to 95 atoms): 32 to 177 s each on 16 vCPUs (AMD EPYC, Intel Xeon).", "RPBE single point on a slab in our DFT code, with a search for lower electronic states, 2 runs (90 to 95 atoms): 39 to 42 s each on 16 vCPUs (AMD EPYC).", "searches for saddles and their ends with a learned potential, and not DFT (95 atoms): 30 s on one shared H100.", "rev-vdW-DF2 force constants of an adsorbate by finite differences in our DFT code (95 atoms): 412 s on 16 vCPUs (AMD EPYC)."]}